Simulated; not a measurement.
{"formula": "TlCo2PaO6", "space_group": "Cmcm", "property": "relaxed structure and formation energy", "method": {"name": "r²SCAN+U (U = 2.3 eV on Co)", "program": "dft", "known_error": "On oxides and halides with a U in our tests, it missed measured formation enthalpies by 0.03 eV per atom and volumes by 1% on average."}, "notes": ["A learned potential took the relaxation's first steps, and DFT finished it. No distortion of lower symmetry was looked for, except any that an order of spins or orbitals brings, so the crystal may be unstable against one.", "The values with spin–orbit coupling rest on a further run, with no atom moved and the spins started along c. All the others leave it out. With Pa to Cm we haven't tested the coupling's effect on the formation energy against measurement, and it can differ much between functionals and between programs.", "The hull is built from a list of measured and predicted phases of these elements, in the same method. Most of those were relaxed by a learned potential and then loosely by DFT, which in a few left the potential's cell as it was.", "The energies of the metals with a U, and of O₂, F₂ and Cl₂, each have a shift that is fitted to measured formation enthalpies.", "A label such as O1 counts that element's sites, in the structure's order.", "The formation energy is relative to hcp Tl, Co's fitted energy, tetragonal Pa and O₂'s fitted energy.", "Our list of phases has no other structure of this formula, so none was compared.", "Few compounds of Pa have been made, so a missing competing phase is likelier than usual.", "Protactinium has no stable isotope, so this crystal is radioactive.", "Its gap is called direct or indirect in the zone of the magnetic cell, which is twice as large as the crystal's primitive cell and folds its bands.", "In our tests on oxides, the gap in r²SCAN with a U missed measured ones by 0.5 eV on average, and was about as often too wide as too narrow.", "With spin–orbit coupling a gap in r²SCAN+U is usually too narrow, so it needn't be nearer the real one than the gap without.", "r²SCAN+U can choose the wrong magnetic order, or give one to a crystal that really has none."], "caution": "Some of these results are doubtful; see the notes after them.", "values": {"formation_energy_eV_per_atom": -1.967, "energy_above_hull_meV_per_atom": 190, "band_gap_eV": 2.2, "gap_is_direct": true, "least_direct_gap_eV": 2.2, "density_g_per_cm3": 6.17, "volume_Å3_per_atom": 17.47, "magnetic_order": "antiferromagnetic", "kind_of_order_is_decided_in_this_method": true, "net_moment_μB_per_formula_unit": 0.0, "formation_energy_with_spin_orbit_eV_per_atom": -1.961, "band_gap_with_spin_orbit_eV": 2.08, "dimensions_of_bonding": 3, "is_polar": false, "nearest_neighbours_Å": {"Co–O": 1.77, "Pa–O": 2.14, "Tl–O": 2.83}, "neighbours": {"Tl": "6 O (2 at 2.83, 2 at 2.89 and 2 at 3.20 Å)", "Co": "4 O (1 at 1.77, 1 at 1.78 and 2 at 1.96 Å) [CoO₄, with angles of 82, 109 and 130°]", "Pa": "6 O (2 at 2.14, 2 at 2.18 and 2 at 2.21 Å) [PaO₆ octahedron]", "O1": "2 Co at 1.96 Å (91° apart), 1 Pa at 2.21 Å and 1 Tl at 2.89 Å", "O2": "1 Co at 1.77 Å, 1 Pa at 2.14 Å and 1 Tl at 3.20 Å", "O3": "1 Co at 1.78 Å, 1 Pa at 2.18 Å and 1 Tl at 2.83 Å"}, "shortest_distances_of_other_pairs_Å": {"Co–Co": 2.8, "Tl–Co": 3.38, "Co–Pa": 3.56}, "lowest_mixture_of_other_formulas": [{"formula": "Co3O4", "space_group": "Fd-3m", "share_of_atoms": 0.467, "formation_energy_eV_per_atom": -1.309, "structure_is_from": "the Materials Project"}, {"formula": "TlPaO3", "space_group": "Pm-3m", "share_of_atoms": 0.333, "formation_energy_eV_per_atom": -3.037, "structure_is_from": "the Materials Project"}, {"formula": "Pa2O5", "space_group": "R-3m", "share_of_atoms": 0.117, "formation_energy_eV_per_atom": -3.954, "structure_is_from": "our own calculations"}, {"formula": "Tl2O3", "space_group": "Ia-3", "share_of_atoms": 0.083, "formation_energy_eV_per_atom": -0.872, "structure_is_from": "the Materials Project"}], "energy_above_that_mixture_meV_per_atom": 190}, "structure": {"cell": {"a": 8.289, "b": 12.104, "c": 6.965}, "sites": [["Tl", "4c", 0, 0.1345, 0.25], ["Co", "8g", 0.169, 0.3883, 0.25], ["Pa", "4c", 0, 0.6585, 0.25], ["O", "8f", 0, 0.3486, 0.0663], ["O", "8g", 0.1815, 0.784, 0.25], ["O", "8g", 0.1914, 0.5349, 0.25]], "relaxed_in": "r²SCAN+U (U = 2.3 eV on Co)", "before_relaxation": {"source": "a calculated one from the Alexandria database", "space_group": "C2/c", "cell": {"a": 8.368, "b": 12.113, "c": 7.036, "beta": 91.83}, "sites": [["Tl", "4e", 0, 0.1306, 0.25], ["Co", "8f", 0.1669, 0.3873, 0.2535], ["Pa", "4e", 0, 0.6596, 0.25], ["O", "8f", 0.002, 0.3462, 0.4341], ["O", "8f", 0.1793, 0.2136, 0.7499], ["O", "8f", 0.1889, 0.4652, 0.758]]}}, "notes_on_the_results": {"notes": ["The crystal's relaxation began in space group C2/c with 20 atoms in the primitive cell, and ended within 0.03 Å of the higher symmetry of space group Cmcm.", "Through its 6 O, Tl shares faces with 2 Co, edges with 2 Pa, and corners with 2 Co and 2 Pa. Through its 4 O, Co shares a face with 1 Tl, an edge with 1 Co, and corners with 1 Tl and 4 Pa. Through its 6 O, Pa shares edges with 2 Tl, and corners with 2 Tl and 8 Co.", "Occupations of the d shells' natural orbitals, out of 1 for each spin, with U = 2.3 eV on Co: Co, majority 1.00 × 2, 0.99 × 2, 0.98 and minority 0.98, 0.35, 0.29, 0.20, 0.19.", "The electrons with a U may settle in several states, and this is the lowest that a search found in this cell.", "Its band edges weren't searched for again with spin–orbit coupling, so its gap with that may be too wide."]}, "run_times": {"relaxation_and_ground_state": ["The learned potential PET-OMat, first guess at the structure, which DFT may not use (20 atoms): 11 s on 4 vCPUs (AMD EPYC).", "r²SCAN+U single point, 16 runs: from 16 s (20 atoms, 3×3×3 k-mesh, light settings) to 1.8 min (40 atoms, 12 k-points, spin-polarised, light settings) on 4 vCPUs, summing to 14 min.", "r²SCAN+U single point, 8 runs (40 atoms, spin-polarised, light settings): from 15 s (8 k-points) to 47 s (18 k-points) on 16 vCPUs (AMD EPYC), summing to 4.2 min.", "r²SCAN+U search for the lowest filling of the orbitals, 2 runs (spin-polarised, light settings): 43 s (40 atoms, 4 k-points) and 49 s (20 atoms, 8 k-points) on 4 vCPUs.", "r²SCAN+U relaxation, 7 runs: from 24 s (20 atoms, 40 k-points, 4 steps) to 7.3 min (40 atoms, 96 k-points, spin-polarised, 2 steps) on 16 vCPUs (AMD EPYC), summing to 30 min.", "r²SCAN+U relaxation, unconverged (20 atoms, 36 k-points, 30 steps): 4.0 min on 16 vCPUs (AMD EPYC).", "r²SCAN+U single point with band energies, 4 runs (40 atoms, spin-polarised): from 86 s (12 k-points, bands at 16 k-points) to 4.8 min (96 k-points, bands at 54 k-points) on 16 vCPUs, summing to 13 min.", "r²SCAN+U+SOC single point with band energies (40 atoms, 12 k-points, bands at 16 k-points): 10 min on 32 vCPUs (Intel Xeon).", "Together these used 20 vCPU-hours."]}}